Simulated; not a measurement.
{"formula": "MnNbF6", "space_group": "P-1", "property": "phonon spectrum", "method": {"name": "harmonic phonons by finite displacements in r²SCAN+U", "program": "The DFT code for the forces and phonopy 4.13 for the interpolation, with our own scripts for the force constants and sums", "known_error": "In our tests of r²SCAN on magnetic insulators, mostly with a U, the highest optical frequency at Γ, without any longitudinal shift, was typically 1% from the measured one and at worst 35% (17 crystals), and the entropy, which lacks the spins' part, up to 22% too low (4)."}, "notes": ["The force constants are from frozen waves at 12 distinct wavevectors, on a superlattice that is at least 10 Å across.", "The LO–TO splitting is from Born charges and ε∞ found by perturbation theory with PBEsol+U, on the crystal as relaxed in PBEsol+U, with a U of 3.9 eV on Mn and 3.5 eV on Nb, so the longitudinal modes and the highest frequency are less sure than the rest.", "The optical frequencies at Γ are without the shift of the longitudinal modes.", "The sums over the modes are given whether or not the crystal survives to each temperature, and leave out anharmonicity, thermal expansion and the spins' part.", "An instability between the calculated wavevectors could be missed, as could a weak one to a uniform strain.", "The Debye temperature is that of a Debye spectrum with the same mean frequency, and can lie far from the usual one, which rests on the sound waves.", "Wavevectors q are in the reciprocal axes of the conventional cell.", "The remaining notes are on the crystal's structure and ground state.", "r²SCAN+U can choose the wrong magnetic order, or give one to a crystal that really has none."], "caution": "Some of these results are doubtful; see the notes after them.", "structure": {"cell": {"a": 5.231, "b": 5.313, "c": 5.599, "alpha": 64.14, "beta": 64.56, "gamma": 62.1}, "sites": [["Mn", "1a", 0, 0, 0], ["Nb", "1h", 0.5, 0.5, 0.5], ["F", "2i", 0.1546, 0.3672, 0.7414], ["F", "2i", 0.2592, 0.8629, 0.2631], ["F", "2i", 0.3635, 0.7398, 0.7521]], "relaxed_in": "r²SCAN+U (U = 1.7 eV on Mn)", "starting_structure": "a measured one from the Crystallography Open Database"}, "values": {"has_imaginary_modes": false, "highest_frequency_cm-1": 663, "optical_frequencies_at_gamma_cm-1": [87, 96, 108, 118, 152, 171, 174, 184, 190, 202, 219, 233, 276, 292, 320, 349, 381, 484, 502, 521, 626], "highest_longitudinal_frequency_at_gamma_cm-1": 663, "frequencies_at_zone_boundary_cm-1": {"q = (0, 1/2, 1/2)": [39, 52, 70, 94, 118, 120, 129, 142, 147, 170, 181, 192, 194, 203, 209, 291, 311, 338, 382, 492, 517, 527, 538, 609], "q = (1/2, 0, 1/2)": [41, 52, 75, 87, 109, 115, 130, 145, 151, 173, 187, 187, 206, 216, 249, 286, 307, 336, 341, 507, 511, 516, 527, 611], "q = (1/2, 1/2, 0)": [42, 47, 69, 105, 112, 112, 129, 149, 150, 165, 187, 189, 201, 222, 237, 292, 308, 333, 366, 491, 514, 515, 543, 610], "q = (0, 1/2, 0)": [66, 76, 82, 86, 96, 119, 135, 137, 160, 161, 205, 208, 229, 242, 254, 259, 268, 297, 393, 419, 468, 499, 620, 629], "q = (1/2, 0, 0)": [66, 74, 78, 87, 92, 116, 122, 132, 166, 182, 202, 204, 235, 236, 251, 264, 288, 293, 379, 400, 470, 499, 622, 630], "q = (0, 0, 1/2)": [66, 77, 78, 85, 109, 110, 134, 145, 153, 156, 201, 205, 236, 244, 251, 255, 288, 294, 379, 396, 473, 483, 623, 650], "q = (1/2, 1/2, 1/2)": [69, 79, 83, 83, 88, 119, 133, 140, 160, 170, 198, 212, 226, 238, 255, 265, 282, 290, 379, 410, 486, 504, 610, 621]}, "dispersion_cm-1": {"(ζ, 0, 0)": {"ζ = 0": [0, 0, 0, 87, 96, 112, 137, 154, 171, 174, 189, 190, 211, 219, 233, 277, 309, 326, 349, 381, 490, 511, 626, 647], "ζ = 1/8*": [14, 20, 26, 88, 95, 112, 138, 152, 168, 174, 183, 198, 216, 223, 234, 275, 304, 324, 354, 382, 488, 509, 626, 643], "ζ = 1/4*": [37, 43, 49, 89, 94, 110, 136, 144, 167, 173, 187, 206, 220, 233, 240, 272, 293, 316, 366, 387, 482, 505, 624, 637], "ζ = 3/8*": [58, 64, 70, 85, 96, 114, 123, 140, 164, 180, 197, 207, 223, 242, 248, 267, 285, 304, 376, 395, 474, 500, 623, 632], "ζ = 1/2": [66, 74, 78, 87, 92, 116, 122, 132, 166, 182, 202, 204, 235, 236, 251, 264, 288, 293, 379, 400, 470, 499, 622, 630]}, "(0, ζ, 0)": {"ζ = 0": [0, 0, 0, 87, 96, 111, 130, 152, 171, 178, 190, 195, 206, 219, 233, 290, 303, 320, 349, 381, 484, 519, 626, 642], "ζ = 1/8*": [24, 25, 29, 87, 96, 115, 133, 150, 162, 178, 187, 201, 214, 222, 231, 286, 299, 317, 356, 386, 482, 516, 625, 641], "ζ = 1/4*": [46, 50, 50, 90, 96, 122, 136, 145, 149, 169, 201, 205, 220, 228, 236, 276, 290, 309, 372, 398, 478, 510, 623, 636], "ζ = 3/8*": [61, 66, 73, 90, 96, 126, 131, 138, 156, 163, 204, 211, 225, 231, 249, 266, 277, 301, 387, 412, 472, 503, 621, 631], "ζ = 1/2": [66, 76, 82, 86, 96, 119, 135, 137, 160, 161, 205, 208, 229, 242, 254, 259, 268, 297, 393, 419, 468, 499, 620, 629]}, "(0, 0, ζ)": {"ζ = 0": [0, 0, 0, 87, 96, 111, 120, 155, 171, 174, 190, 191, 219, 232, 233, 278, 297, 324, 349, 381, 490, 502, 626, 657], "ζ = 1/8*": [23, 27, 35, 87, 96, 112, 121, 152, 167, 176, 183, 201, 223, 229, 240, 275, 292, 321, 355, 383, 488, 499, 625, 656], "ζ = 1/4*": [44, 51, 66, 87, 94, 117, 124, 146, 158, 170, 190, 209, 224, 231, 253, 269, 281, 314, 367, 387, 482, 493, 624, 654], "ζ = 3/8*": [60, 68, 82, 87, 93, 121, 128, 143, 152, 163, 195, 210, 228, 239, 258, 262, 277, 304, 376, 393, 476, 486, 623, 651], "ζ = 1/2": [66, 77, 78, 85, 109, 110, 134, 145, 153, 156, 201, 205, 236, 244, 251, 255, 288, 294, 379, 396, 473, 483, 623, 650]}}, "density_of_states": {"bin_width_cm-1": 40, "percent_of_modes": [2, 9, 14, 12, 10, 13, 7, 7, 3, 4, 3, 2, 7, 1, 2, 6, 0]}, "mean_frequency_cm-1": 253, "mean_frequency_by_element_cm-1": {"Mn": 197, "Nb": 249, "F": 263}, "debye_temperature_of_the_mean_frequency_K": 485, "widest_gap_cm-1": 0, "zero_point_energy_meV_per_atom": 47.0, "vibrational_free_energy_meV_per_atom": {"50 K": 47, "100 K": 43, "200 K": 28, "298 K": 4, "600 K": -111, "1000 K": -320}, "vibrational_entropy_J_per_K_mol_atoms": {"50 K": 3.0, "100 K": 9.1, "200 K": 19.8, "298 K": 27.8, "600 K": 43.8, "1000 K": 56.2}, "isochoric_heat_capacity_J_per_K_mol_atoms": {"50 K": 5.6, "100 K": 12.0, "200 K": 18.6, "298 K": 21.4, "600 K": 23.9, "1000 K": 24.6}, "isochoric_specific_heat_at_298_K_J_per_g_K": 0.654, "mean_on_site_force_constant_N_per_m": {"Mn": 157, "Nb": 528, "F": 110}, "rms_displacement_along_one_axis_at_298_K_Å": null, "rms_displacement_along_one_axis_at_0_K_Å": null, "rms_displacement_by_axis_at_298_K_Å": null}, "ground_state": {"method": "r²SCAN+U", "program": "dft", "energy_above_hull_meV_per_atom": 0, "magnetic_order": "antiferromagnetic", "kind_of_order_is_decided_in_this_method": false}, "notes_on_the_results": {"notes": ["No mode is imaginary at the wavevectors that were calculated. Between them the interpolation dips to 10i cm⁻¹ in a few modes, which is probably its own error. Calculated directly at q = (0, 1/8, 1/8), where it gave 6i, the lowest mode is 15 cm⁻¹.", "The zone's boundary is listed only where a wave doubles the cell. The softest mode there has 42% of its kinetic energy on Nb, 34% on F and 24% on Mn.", "The spectrum has no gap wider than 6 cm⁻¹.", "The displacements are unsettled and may be far off, and the sums at 50 to 200 K are less sure than the rest, since they rest on the longest waves, which the interpolation makes too soft.", "The forces are those of its calculated antiferromagnetic order at 0 K.", "The dispersion's lines are in the reciprocal axes of the conventional cell, and run from Γ up to the wave that doubles the primitive cell. A point with * is interpolated, which is least sure for the lowest branches, and can make a real mode imaginary. At ζ = 0 the longitudinal modes have their shift for that direction. Here the interpolation may well make the lowest modes too soft.", "The remaining notes are on the crystal's structure and ground state.", "The crystal's relaxation began in space group R-3 with 8 atoms in the primitive cell, and didn't keep that symmetry.", "The magnetic order is undecided, since the lowest states are too close to rank with confidence.", "The gap depends on the order: in r²SCAN+U and on the same k-points, another state, with a net moment of 4.0 μB per formula unit, has a gap that is 0.12 eV narrower.", "The crystal has moments on Nb, which has no U, and in our tests on such compounds the gap in r²SCAN+U was typically a third of HSE06's."]}, "run_times": {"this_property": ["r²SCAN+U single point, 172 runs (spin-polarised): from 19 s (16 atoms, 256 k-points) to 8.3 min (32 atoms, 128 k-points) on 16 vCPUs, summing to 6.5 h.", "r²SCAN+U single point, 12 runs (128 atoms, 32 k-points, spin-polarised): 4.4 to 12 min each on 32 vCPUs (Intel Xeon), summing to 84 min.", "PBEsol+U single point, 4 runs (16 atoms, spin-polarised): from 14 s (24 k-points, light settings) to 19 s (48 k-points) on 4 vCPUs (AMD EPYC), summing to 67 s.", "PBEsol+U single point (16 atoms, 150 k-points, spin-polarised): 14 s on 16 vCPUs (AMD EPYC).", "PBEsol+U search for the lowest filling of the orbitals, 2 runs (16 atoms, 12 k-points, spin-polarised, light settings): 9 to 35 s each on 4 vCPUs (AMD EPYC).", "PBEsol+U relaxation, 2 runs (16 atoms, spin-polarised): 13 s (36 k-points, 2 steps) and 28 s (48 k-points, 12 steps) on 16 vCPUs (AMD EPYC).", "PBEsol+U single point with band energies, 2 runs (16 atoms, 150 k-points, spin-polarised): 19 s (bands at 51 k-points) and 20 s (bands at 102 k-points) on 16 vCPUs (AMD EPYC).", "PBEsol+U DFPT permittivity and Born charges with their ground state (16 atoms, 60 k-points, 144-point k-mesh for the field's response in a reduced basis, spin-polarised): 3.3 min on 16 vCPUs (AMD EPYC).", "phonopy, phonon spectrum and thermal properties from given force constants (8 atoms): 4 s on 4 vCPUs (AMD EPYC).", "phonopy, phonon density of states from given force constants (8 atoms): 3 s on 4 vCPUs (AMD EPYC).", "phonopy, phonon dispersion from given force constants (8 atoms): 2 s on 4 vCPUs (AMD EPYC).", "Together these used 150 vCPU-hours."]}}